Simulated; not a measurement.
{"formula": "La4Ni3O10", "space_group": "Cmce", "property": "relaxed structure and ground state", "method": {"name": "vdW-DF2", "program": "VASP 6.6.1", "in_general": "The crystal is relaxed with density functional theory in VASP, a plane-wave PAW code, using vdW-DF2, a nonlocal van der Waals functional, with spin. DFT starts from a learned potential's guess (PET-MAD or PET-OMat) where that lies near the starting structure, and from the starting structure too where the guess goes far. A few collinear magnetic orders are tried wherever a moment survives, and the relaxation keeps the starting symmetry unless such an order lowers it. All this is at 0 K, for perfectly ordered crystals, without zero-point energy, spin–orbit coupling or a Hubbard U. VASP gives the energies, forces and stresses, and our own optimiser moves the atoms and the cell, with the stress corrected for the finite cutoff.", "caveats": ["This functional's exchange is a GGA's, which makes a magnetic insulator's gap far too narrow, or closes it. In our test rev-vdW-DF2 gave NiCl₂ 1.0 eV, where HSE06 gave 4.2.", "The ground state's runs didn't search the filling of the open d or f shell, so a state of lower energy, perhaps with a gap, may have been missed."]}, "notes": ["This functional's exchange is a GGA's, which makes a magnetic insulator's gap far too narrow, or closes it. In our test rev-vdW-DF2 gave NiCl₂ 1.0 eV, where HSE06 gave 4.2."], "values": {"volume_Å3_per_atom": 13.35, "density_g_per_cm3": 6.53, "formation_energy_eV_per_atom": -2.675, "band_gap_eV": 0.0, "magnetic_order": "ferrimagnetic", "net_spin_moment_μB_per_formula_unit": 1.47, "largest_atomic_spin_moment_μB": 0.96}, "structure": {"cell": {"a": 5.491, "b": 29.404, "c": 5.622}, "sites": [["La", "8f", 0, 0.0684, 0.4916], ["La", "8f", 0, 0.2001, 0.4855], ["Ni", "4a", 0, 0, 0], ["Ni", "8f", 0, 0.1373, 0.9918], ["O", "8e", 0.25, 0.0132, 0.25], ["O", "8e", 0.25, 0.1306, 0.25], ["O", "8e", 0.25, 0.3496, 0.25], ["O", "8f", 0, 0.0687, 0.9249], ["O", "8f", 0, 0.2186, 0.0552]], "relaxed_in": "vdW-DF2", "starting_structure": "a measured one from the Crystallography Open Database", "before_relaxation": {"space_group": "Cmce", "cell": {"a": 5.413, "b": 27.96, "c": 5.462}, "sites": [["La", "8f", 0, 0.0674, 0.4985], ["La", "8f", 0, 0.1997, 0.4908], ["Ni", "4a", 0, 0, 0], ["Ni", "8f", 0, 0.138, 0.9963], ["O", "8e", 0.25, 0.0057, 0.25], ["O", "8e", 0.25, 0.1338, 0.25], ["O", "8e", 0.25, 0.3549, 0.25], ["O", "8f", 0, 0.0689, 0.9553], ["O", "8f", 0, 0.2147, 0.0301]]}}, "measured": ["Measured at an unlisted temperature: a = 5.413 Å, b = 27.960 Å and c = 5.462 Å (Ling et al., Journal of Solid State Chemistry 152, 517, 2000; COD 1521522). The relaxed volume is 9.8% larger. In the measured cell, the relaxed fractional coordinates put every atom within 0.21 Å of its measured place. One O atom's nearest neighbours in the measured crystal include Ni at 2.15 Å, and in the relaxed one those two lie 2.42 Å apart."], "notes_on_the_results": {"notes": ["Relaxed La₄Ni₃O₁₀: space group Cmce, 34 atoms in the primitive cell, 13.35 Å³ per atom, 6.53 g/cm³", "Neighbours: La1 has 12 O (7 at 2.44 to 2.79 and 5 at 3.12 to 3.19 Å) [distorted LaO₁₂ cuboctahedron]. La2 has 9 O (8 at 2.42 to 2.81 and 1 at 3.25 Å). Ni1 has 6 O (4 at 2.00 and 2 at 2.06 Å) [NiO₆ octahedron, angles 87 to 93°]. Ni2 has 6 O (5 at 1.97 to 2.05 and 1 at 2.42 Å) [NiO₆ octahedron, uneven bonds, angles 85 to 94°]. O1 and O3 have 2 Ni at 1.97 to 2.00 Å (157 to 158° apart) and 4 La (2 at 2.50 to 2.52 and 2 at 3.12 to 3.13 Å). O2 has 2 Ni at 2.01 Å (169° apart) and 4 La (2 at 2.66 and 2 at 2.79 Å). O4 has 2 Ni at 2.05 and 2.06 Å (158° apart) and 3 La (1 at 2.44 and 2 at 2.79 Å). O5 has 1 Ni at 2.42 Å and 5 La (2 at 2.42 to 2.48, 2 at 2.81 and 1 at 3.25 Å). The shortest La–Ni distance is 3.31 Å, La–La 3.81 Å and Ni–Ni 3.86 Å.", "DFT ends in this structure both from the starting structure and from a learned potential's guess.", "Formation energy: −2.675 eV per atom, from double hcp La (space group P6_3/mmc), ferromagnetic fcc Ni (space group Fm-3m) and O₂ molecules.", "Magnetism: ferrimagnetic, with a net moment of 1.47 μB per formula unit (μ₀M = 0.075 T). Spins are parallel out to 4.00 Å, and opposed in all of the Ni1–Ni2 pairs at 4.04 Å and in none of the Ni1–Ni1 pairs at 5.49 Å. The pairs that O bridges at over 140° are Ni–O–Ni at 3.86 to 4.00 Å (157 to 169°), all parallel; and Ni–O–Ni at 4.04 Å (158°), all opposed. The moments within atomic spheres, whose radii are about 0.4 of each atom's shortest bond and so grow with it, are Ni1 −0.81, Ni2 0.96, O3 0.05, O4 0.05, O5 0.05 μB.", "This is the lowest state found from 19 collinear starts (three more did not converge). On the structure relaxed from parallel spins, rougher runs with fewer k-points give the states these energies in meV per Ni, by the share of pairs that are opposed: none of Ni2–Ni2 at 3.87 Å, none of Ni1–Ni1 at 3.94 Å, all of Ni1–Ni2 at 4.06 Å and all of Ni2–Ni2 at 7.22 Å, −1.0; this order (none of Ni2–Ni2 at 3.87 Å, none of Ni1–Ni1 at 3.94 Å, all of Ni1–Ni2 at 4.06 Å and none of Ni2–Ni2 at 7.22 Å), 0; half of Ni2–Ni2 at 3.87 Å, half of Ni1–Ni1 at 3.94 Å, all of Ni1–Ni2 at 4.06 Å and half of Ni2–Ni2 at 7.22 Å, +10.4; all of Ni2–Ni2 at 3.87 Å, all of Ni1–Ni1 at 3.94 Å, all of Ni1–Ni2 at 4.06 Å and none of Ni2–Ni2 at 7.22 Å (0.4 to 0.7 μB on Ni), +40. The differences below zero are too small for those runs to tell, and weren't followed up. Some spins of a parallel start turned over by themselves, so there is no relaxed parallel state to compare with. The list leaves out further states, from +16.8 up.", "Band gap (vdW-DF2): none, so it is a metal. The density of states at the Fermi level, averaged over about 0.1 eV, is 0.16 per eV per atom. Its spin polarisation is 20%, in favour of the majority spin."]}, "run_times": {"this_calculation": ["The learned potential PET-OMat, first guess at the structure, which DFT may not use (34 atoms): 14 s on 4 vCPUs (AMD EPYC).", "VASP, vdW-DF2 single point, 43 runs: from 8.3 min (34 atoms, 30 k-points, light settings) to 8.4 h (68 atoms, 24 k-points, spin-polarised, light settings) on 32 vCPUs, summing to 90 h.", "The learned potential PET-OMat, finite-difference Hessian to precondition DFT's relaxation, 8 runs: from 10 s (34 atoms) to 29 s (68 atoms) on 4 vCPUs, summing to 2.0 min.", "VASP, vdW-DF2 relaxation, 7 runs (34 atoms, spin-polarised): from 66 min (100 k-points, 3 steps) to 7.3 h (60 k-points, 7 steps) on 32 vCPUs, summing to 24 h.", "VASP, vdW-DF2 single point, unfinished, 4 runs (68 atoms, spin-polarised): from 10 h to 10 h (both of those: 30 k-points, light settings) on 32 vCPUs, summing to 40 h.", "VASP, vdW-DF2 relaxation, unfinished (68 atoms, 24 k-points, spin-polarised): 5.0 h on 32 vCPUs (AMD EPYC).", "VASP, vdW-DF2 single point, with its SCF unconverged, 2 runs (34 atoms, 30 k-points, spin-polarised, light settings): 1.9 to 2.2 h each on 32 vCPUs (AMD EPYC).", "VASP, check of an input that wasn't run, unfinished: 2 s on 32 vCPUs (AMD EPYC).", "VASP, vdW-DF2 single point with band energies, 3 runs (34 atoms, 100 k-points, bands at 60 k-points, spin-polarised): 94 min to 5.9 h each on 32 vCPUs (AMD EPYC), summing to 9.3 h.", "Together these used 5543 vCPU-hours."]}}